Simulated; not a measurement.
{"material": "amorphous SiO₂/largely crystalline HfO₂ with an oxide layer of 75% Mg and 25% Ge", "family": "dipole layers between amorphous silica and largely crystalline hafnia", "design": {"dopant": "Ge", "codopant": "Mg", "share": 75}, "added_cations_1e14_per_cm2": {"Ge": 1.81, "Mg": 5.44}, "method": "Learned potentials made this structure. NEP89 quenched the two films, and PET-MAD relaxed them, and then, with every mass set to 25 u, melted the middle of the stack at 5000 K, held it at 3200 K for 4.5 ps, cooled it to 1400 K in 9 ps and then to 100 K, and relaxed it. r²SCAN at 500 eV (PAW, Γ point, dipole correction) then relaxed it for up to 12 steps, towards 0.12 eV/Å. Atoms tagged 0 stayed where the potentials put them, and those tagged 2 moved as one body. The undoped stacks' and crystalline oxides' values were calculated beforehand in the DFT code, with the same PAW files. A threshold shift is the vacuum step of a blank, which is the same stack with a layer of HfO₂, less this stack's.", "check_against_measurements": "This method missed its check: for six elements, differences between mean shifts were 0.32 V off, where 0.25 was allowed and predicting no change gives 0.44. That supports a large change's direction, and not its size. The other quantities are unchecked. No measured shift was compared for Ge.", "limits": "There is no silicon channel, gate metal or fixed charge, and the layer was put at the interface by hand. The potentials have no explicit long-range electrostatics. PET-MAD's energies favour large dipoles more than r²SCAN's do, so it probably exaggerates differences between layers. The slab's free faces can set its gap. The melt's height is fixed by an assumed volume for each oxide, which the added thickness mostly repeats.", "note": "This is one small glass. Its step scatters from glass to glass by 0.6 to 1.2 V, depending on the layer, so only the mean of many is a prediction. A state's shares are as the DFT code divides it among the atoms, and another division would give other shares.", "zero_of_the_shifts": "The blank only adds HfO₂ to HfO₂, which should shift nothing, yet its vacuum step lies 0.26 ± 0.05 V from that of the stack with no layer, for an unknown cause. So the zero of these shifts is unsure by about that much, and those from the blank were mostly more negative than the measured ones.", "threshold_shift_of_all_cells_V": {"mean": -0.305, "standard_error": 0.086, "cells": 127, "mean_from_the_stack_with_no_layer": -0.042}, "r2SCAN": {"vacuum_step_hafnia_less_silica_eV": -0.822, "slab_gap_eV": 3.865, "highest_filled_state_shares": {"O": 0.95, "Si": 0.0, "Hf": 0.04, "Mg": 0.0, "Ge": 0.0}, "lowest_empty_state_shares": {"O": 0.59, "Si": 0.04, "Hf": 0.15, "Mg": 0.07, "Ge": 0.15}, "threshold_shift_V": -0.803, "largest_force_left_eV_per_angstrom": 0.13, "dopants": {"Ge": {"effective_coordination_number": 4.34, "oxygen_bond_angstrom": 1.806, "share_of_its_oxygens_on_Si": 0.44, "share_of_its_oxygens_on_Hf": 0.56}, "Mg": {"effective_coordination_number": 4.0, "oxygen_bond_angstrom": 2.021, "share_of_its_oxygens_on_Si": 0.6, "share_of_its_oxygens_on_Hf": 0.72}}, "Si_O_Si_bridges": 40, "oxygens_on_one_Si": 17, "O_O_bonds": 0}, "structure_from_the_learned_potentials": {"cell_angstrom": [10.5, 10.5, 29.0], "elements": "O Si O O O O O O O O O O O Si Si Si O O Si Si O O O O Si Si O Si Si O Si O Si O O O O Si O Si Si O O O Si O O O O O Si O O O O O O O Si O Si O Si O O Si Si Si Si O O O O Hf O O O Hf O O O Hf O O Hf O O Hf Hf O O Hf O O O O Hf O O O O Hf Hf O Hf O Hf Hf O Hf O O O Hf O O Hf O O Hf O O O Hf Hf O Hf O O O O Hf Hf O O Hf O O O O O Hf O O O Mg O O Mg Mg Ge Mg O O O O O Mg O Ge O Mg", "tags": "100110001110111100110010000011100110110001111101011010011110000111001100121121222111221122211111122121222221211212221121221121112212211221112221111111111111111111", "positions_angstrom": [[8.706, 7.279, 12.862], [8.002, 7.991, 6.349], [7.133, 3.147, 7.72], [7.846, 6.532, 9.792], [1.911, 4.948, 14.133], [8.863, 3.274, 5.812], [6.727, 7.056, 5.962], [1.797, 2.548, 8.799], [9.516, 9.924, 12.453], [6.748, 4.219, 14.137], [3.464, 7.997, 10.335], [3.029, 1.208, 6.885], [7.228, 8.899, 11.408], [6.108, 9.806, 12.17], [9.907, 3.195, 12.043], [3.395, 5.033, 18.045], [7.755, 9.486, 5.687], [6.931, 1.698, 5.463], [5.314, 3.668, 13.566], [0.295, 1.269, 15.812], [6.109, 5.636, 8.095], [7.339, 0.576, 7.823], [2.661, 5.839, 11.525], [2.779, 5.827, 8.701], [5.842, 5.8, 6.508], [6.678, 1.872, 8.59], [9.803, 2.257, 8.268], [6.895, 0.259, 6.265], [4.702, 9.019, 9.731], [4.35, 4.957, 13.365], [3.006, 5.815, 13.173], [10.271, 7.116, 8.48], [10.006, 3.238, 6.949], [4.698, 9.113, 12.747], [5.644, 3.104, 12.079], [5.298, 10.439, 6.267], [5.035, 5.87, 10.363], [6.943, 2.231, 11.677], [10.113, 4.796, 7.395], [2.876, 5.554, 7.101], [8.895, 7.682, 9.138], [7.114, 2.07, 10.098], [10.258, 4.634, 12.685], [5.215, 10.155, 10.723], [8.731, 8.538, 11.887], [10.428, 3.323, 10.525], [8.03, 8.326, 7.934], [3.151, 7.334, 13.663], [1.516, 6.285, 6.516], [6.736, 9.395, 13.796], [0.281, 0.351, 11.913], [4.183, 9.732, 8.432], [6.771, 0.823, 12.421], [0.881, 2.665, 6.3], [4.234, 6.1, 6.377], [9.491, 8.434, 10.431], [5.945, 9.674, 16.314], [1.67, 10.18, 12.441], [3.454, 6.295, 10.157], [3.01, 3.944, 6.907], [10.464, 6.344, 7.056], [6.355, 4.455, 5.693], [4.367, 0.51, 7.47], [0.102, 1.828, 12.619], [0.337, 0.732, 10.301], [6.262, 6.481, 9.432], [2.219, 2.569, 7.219], [7.271, 3.165, 6.107], [0.365, 2.162, 9.488], [5.795, 7.993, 9.201], [9.401, 7.14, 6.05], [5.075, 1.674, 8.373], [7.544, 7.654, 19.881], [9.172, 10.189, 23.109], [3.108, 10.263, 19.02], [0.375, 1.442, 17.436], [5.672, 8.725, 21.716], [9.193, 6.339, 19.349], [2.172, 0.948, 21.529], [2.173, 3.473, 21.717], [7.423, 0.982, 23.485], [5.007, 1.086, 16.081], [5.988, 6.713, 14.859], [6.453, 4.289, 16.687], [7.422, 7.607, 22.005], [3.921, 6.233, 23.477], [7.352, 5.233, 19.244], [6.552, 3.529, 18.673], [2.173, 10.19, 23.11], [3.924, 9.041, 23.537], [9.17, 0.942, 21.526], [5.04, 0.359, 19.522], [5.727, 1.487, 18.019], [3.319, 1.903, 16.929], [0.553, 2.077, 19.85], [10.26, 4.799, 19.237], [7.521, 8.99, 17.668], [3.923, 0.983, 23.48], [2.173, 8.723, 21.718], [0.584, 10.216, 15.326], [5.673, 6.199, 21.524], [2.165, 8.251, 19.117], [3.922, 2.358, 22.01], [9.172, 3.468, 21.721], [5.673, 4.942, 23.106], [7.419, 3.792, 23.536], [3.921, 7.609, 22.007], [7.981, 3.199, 15.629], [7.421, 9.041, 23.532], [5.135, 8.684, 14.69], [3.914, 2.126, 19.892], [0.424, 3.79, 23.536], [7.498, 2.303, 19.926], [5.673, 10.191, 23.109], [9.174, 8.72, 21.718], [0.42, 6.231, 23.486], [9.258, 1.648, 19.007], [3.978, 7.646, 19.937], [9.176, 6.192, 21.525], [2.286, 1.744, 18.704], [2.167, 6.197, 21.527], [3.923, 3.792, 23.535], [6.784, 1.648, 15.281], [10.356, 8.409, 16.159], [0.422, 7.603, 22.011], [2.393, 3.83, 18.417], [5.769, 6.847, 19.432], [4.81, 4.922, 18.86], [0.423, 9.039, 23.537], [7.422, 6.234, 23.477], [4.49, 2.689, 14.577], [2.172, 4.941, 23.109], [7.421, 2.355, 22.011], [0.442, 7.55, 19.894], [5.889, 7.02, 17.415], [0.423, 2.355, 22.01], [5.672, 3.475, 21.715], [8.57, 10.392, 18.55], [9.07, 7.491, 17.597], [1.362, 8.6, 17.399], [5.675, 0.949, 21.528], [9.173, 4.94, 23.109], [0.42, 0.98, 23.481], [3.856, 10.263, 14.996], [9.185, 4.84, 15.058], [2.168, 0.343, 14.269], [8.297, 2.894, 17.617], [5.874, 9.188, 18.919], [7.997, 0.171, 14.611], [1.524, 5.007, 19.885], [5.581, 5.743, 16.265], [7.669, 6.005, 13.855], [2.481, 6.286, 18.459], [0.273, 7.028, 14.787], [9.336, 1.717, 15.228], [1.453, 2.074, 15.017], [3.864, 5.104, 16.434], [2.904, 8.664, 12.198], [8.304, 2.958, 12.195], [0.142, 5.402, 14.22], [8.598, 9.365, 15.944], [2.847, 3.331, 15.486]]}, "structure_after_r2SCAN": {"cell_angstrom": [10.5, 10.5, 29.0], "elements": "O Si O O O O O O O O O O O Si Si Si O O Si Si O O O O Si Si O Si Si O Si O Si O O O O Si O Si Si O O O Si O O O O O Si O O O O O O O Si O Si O Si O O Si Si Si Si O O O O Hf O O O Hf O O O Hf O O Hf O O Hf Hf O O Hf O O O O Hf O O O O Hf Hf O Hf O Hf Hf O Hf O O O Hf O O Hf O O Hf O O O Hf Hf O Hf O O O O Hf Hf O O Hf O O O O O Hf O O O Mg O O Mg Mg Ge Mg O O O O O Mg O Ge O Mg", "tags": "100110001110111100110010000011100110110001111101011010011110000111001100121121222111221122211111122121222221211212221121221121112212211221112221111111111111111111", "positions_angstrom": [[9.106, 7.348, 12.826], [8.002, 7.991, 6.349], [7.133, 3.147, 7.72], [7.852, 6.538, 9.809], [1.606, 5.526, 14.002], [8.863, 3.274, 5.812], [6.727, 7.056, 5.962], [1.797, 2.548, 8.799], [9.746, 10.007, 12.424], [6.593, 4.785, 13.956], [3.481, 8.03, 10.291], [3.029, 1.208, 6.885], [7.291, 8.857, 11.833], [6.196, 9.944, 12.456], [9.811, 3.449, 12.029], [3.308, 5.855, 18.019], [7.755, 9.486, 5.687], [6.931, 1.698, 5.463], [5.186, 4.122, 13.477], [0.287, 1.988, 15.774], [6.109, 5.636, 8.095], [7.339, 0.576, 7.823], [2.512, 5.811, 11.344], [2.779, 5.827, 8.701], [5.842, 5.8, 6.508], [6.678, 1.872, 8.59], [9.803, 2.257, 8.268], [6.895, 0.259, 6.265], [4.729, 9.003, 9.736], [4.117, 5.335, 13.292], [2.739, 6.153, 12.962], [10.271, 7.116, 8.48], [10.006, 3.238, 6.949], [4.774, 9.576, 13.218], [5.534, 3.291, 12.108], [5.298, 10.439, 6.267], [5.02, 5.922, 10.356], [6.848, 2.432, 11.684], [10.113, 4.796, 7.395], [2.876, 5.554, 7.101], [8.895, 7.682, 9.138], [7.003, 2.148, 10.109], [10.088, 4.871, 12.681], [5.18, 9.971, 10.924], [8.912, 8.697, 11.914], [10.387, 3.461, 10.503], [8.03, 8.326, 7.934], [2.778, 7.702, 13.184], [1.516, 6.285, 6.516], [6.952, 9.796, 14.079], [0.38, 0.629, 11.997], [4.183, 9.732, 8.432], [6.756, 0.997, 12.395], [0.881, 2.665, 6.3], [4.234, 6.1, 6.377], [9.395, 8.569, 10.369], [6.254, 10.633, 16.466], [1.845, 10.691, 12.542], [3.424, 6.342, 10.13], [3.01, 3.944, 6.907], [10.464, 6.344, 7.056], [6.355, 4.455, 5.693], [4.367, 0.51, 7.47], [-0.051, 2.062, 12.653], [0.386, 0.883, 10.37], [6.262, 6.49, 9.432], [2.219, 2.569, 7.219], [7.271, 3.165, 6.107], [0.354, 2.271, 9.513], [5.866, 8.029, 9.204], [9.401, 7.14, 6.05], [5.075, 1.674, 8.373], [7.547, 8.584, 19.823], [9.175, 11.139, 23.089], [3.117, 11.117, 19.04], [0.377, 2.274, 17.405], [5.674, 9.675, 21.695], [9.166, 7.174, 19.352], [2.174, 1.898, 21.509], [2.175, 4.424, 21.697], [7.425, 1.932, 23.464], [4.977, 1.904, 16.164], [5.833, 7.295, 14.72], [6.304, 5.04, 16.572], [7.424, 8.557, 21.985], [3.923, 7.183, 23.456], [7.281, 6.216, 19.057], [6.512, 4.425, 18.598], [2.175, 11.14, 23.09], [3.926, 9.991, 23.516], [9.173, 1.893, 21.506], [5.028, 1.208, 19.556], [5.744, 2.342, 18.072], [3.296, 2.763, 16.967], [0.574, 3.031, 19.85], [10.198, 5.6, 19.22], [7.745, 9.972, 17.913], [3.925, 1.933, 23.46], [2.175, 9.674, 21.698], [0.594, 10.924, 15.321], [5.675, 7.15, 21.504], [2.159, 9.097, 19.106], [3.924, 3.308, 21.99], [9.174, 4.418, 21.7], [5.675, 5.892, 23.086], [7.422, 4.743, 23.515], [3.923, 8.559, 21.987], [7.92, 3.96, 15.52], [7.424, 9.991, 23.512], [5.369, 9.371, 15.2], [3.939, 2.988, 19.876], [0.426, 4.74, 23.515], [7.543, 3.363, 19.904], [5.676, 11.142, 23.089], [9.176, 9.67, 21.697], [0.422, 7.181, 23.465], [9.309, 2.744, 18.963], [3.978, 8.534, 19.916], [9.178, 7.142, 21.504], [2.28, 2.587, 18.716], [2.169, 7.147, 21.506], [3.925, 4.742, 23.515], [6.713, 2.406, 15.22], [10.422, 9.123, 16.172], [0.424, 8.553, 21.99], [2.35, 4.667, 18.502], [5.734, 7.797, 19.283], [4.776, 5.82, 18.748], [0.425, 9.99, 23.517], [7.424, 7.184, 23.456], [4.375, 3.229, 14.582], [2.174, 5.891, 23.088], [7.423, 3.306, 21.99], [0.424, 8.434, 19.88], [5.477, 7.921, 17.151], [0.425, 3.305, 21.989], [5.674, 4.425, 21.695], [8.633, 11.434, 18.758], [9.14, 8.35, 17.677], [1.463, 9.392, 17.355], [5.677, 1.899, 21.508], [9.175, 5.89, 23.089], [0.422, 1.93, 23.461], [3.939, 10.865, 15.334], [8.927, 5.632, 14.887], [2.289, 0.927, 14.378], [8.236, 3.82, 17.529], [5.858, 10.014, 18.877], [7.878, 0.857, 14.888], [1.477, 5.862, 19.894], [5.355, 6.438, 16.155], [7.449, 6.562, 13.748], [2.446, 7.125, 18.474], [0.18, 7.646, 14.907], [9.309, 2.476, 15.249], [1.485, 2.699, 14.961], [3.662, 5.812, 16.38], [3.158, 9.232, 12.168], [8.194, 3.205, 12.124], [-0.168, 6.202, 13.913], [8.774, 10.269, 16.185], [2.73, 4.092, 15.369]]}, "run_times": ["melt and quench of 2 cells with the learned potential PET-MAD, 64 runs (162 atoms): 1,965 to 5,062 s each on 4 vCPUs (AMD EPYC, Intel Xeon).", "r²SCAN relaxation, 128 runs (162 atoms): 95 to 1,274 s each on 16 vCPUs (AMD EPYC, Intel Xeon).", "HSE06 single point, 3 runs (162 atoms): 422 to 584 s each on 16 vCPUs (AMD EPYC)."]}